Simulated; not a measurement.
{"formula": "KCe2Br7", "space_group": "Cmmm", "property": "band gap", "method": {"name": "HSE06, without phonons or spin–orbit coupling", "program": "dft", "known_error": "We have no test on such magnets, and in our tests on 44 magnetic insulators of 3d metals HSE06 missed the measured gap by 0.7 eV on average."}, "notes": ["Whether the gap is direct is judged in the zone of the magnetic cell, which is twice as large as the crystal's primitive cell and folds its bands.", "The remaining notes are on the crystal's structure and ground state.", "r²SCAN+U can choose the wrong magnetic order, or give one to a crystal that really has none."], "caution": "The crystal's structure or ground state is in some doubt; see the notes after the results.", "values": {"band_gap_eV": 4.23, "gap_type": "indirect", "least_direct_gap_eV": 4.39, "sizes_of_the_largest_moments_within_atomic_spheres_μB": {"Ce": 0.99}}, "structure": {"cell": {"a": 9.311, "b": 14.723, "c": 5.795}, "sites": [["K", "2a", 0, 0, 0], ["Ce", "4j", 0, 0.3002, 0.5], ["Br", "2c", 0.5, 0, 0.5], ["Br", "4i", 0, 0.2826, 0], ["Br", "8q", 0.1883, 0.1354, 0.5]], "relaxed_in": "r²SCAN+U (U = 1 eV on Ce)", "starting_structure": "a calculated one from the Alexandria database"}, "ground_state": {"method": "r²SCAN+U", "program": "dft", "energy_above_hull_meV_per_atom": 70, "band_gap_eV": 2.05, "magnetic_order": "antiferromagnetic", "kind_of_order_is_decided_in_this_method": false}, "notes_on_the_results": {"notes": ["The remaining notes are on the crystal's structure and ground state.", "The magnetic order is undecided, since the lowest states are too close to rank with confidence.", "The gap depends on the order: in r²SCAN+U and on the same k-points, another state, with a net moment of 2.0 μB per formula unit, has a gap that is 0.14 eV narrower."]}, "run_times": {"this_property": ["HSE06 single point with band energies (20 atoms, 16 k-points, bands at 5 k-points, spin-polarised): 4.7 min on 32 vCPUs (AMD EPYC)."]}}